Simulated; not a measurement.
{"formula": "Ca3Al2Si3", "space_group": "Cmcm", "property": "relaxed structure and formation energy", "method": {"name": "r²SCAN", "program": "dft", "known_error": "On alloys and other crystals with few anions or none in our tests, it missed measured formation enthalpies by 0.05 eV per atom and volumes by 1.5% on average. Its competing phases and elements may have used any of our builds. Put on one zero, their energies agreed within 0.13 meV per atom in nine of ten, but about one magnetic run in fifty ended in another state."}, "notes": ["A learned potential took the relaxation's first steps, and DFT finished it. No distortion of lower symmetry was looked for, except any that an order of spins or orbitals brings, so the crystal may be unstable against one.", "The hull is built from a list of measured and predicted phases of these elements, in the same method. Most of those were relaxed by a learned potential and then loosely by DFT, which in a few left the potential's cell as it was.", "The states at the Fermi level are averaged over about 0.1 eV.", "A label such as Ca1 counts that element's sites, in the structure's order.", "The formation energy is relative to fcc Ca, fcc Al and diamond Si.", "Our list of phases has no other structure of this formula, so none was compared."], "values": {"formation_energy_eV_per_atom": -0.398, "energy_above_hull_meV_per_atom": 88, "cohesive_energy_eV_per_atom": 3.83, "band_gap_eV": 0.0, "states_at_fermi_level_per_eV_per_atom": 0.36, "unenhanced_sommerfeld_coefficient_mJ_per_K2_per_mol_of_atoms": 0.85, "density_g_per_cm3": 2.36, "volume_Å3_per_atom": 22.73, "magnetic_order": "none", "dimensions_of_bonding": 3, "is_polar": false, "nearest_neighbours_Å": {"Si–Si": 2.33, "Al–Si": 2.48, "Ca–Si": 3.06}, "neighbours": {"Ca1": "5 Si (2 at 3.06, 1 at 3.14 and 2 at 3.31 Å), 4 Al at 3.08 Å and 4 Ca at 3.80 Å", "Ca2": "7 Si at 3.11 to 3.54 Å, 4 Al (2 at 3.23, 1 at 3.26 and 1 at 3.34 Å) and 2 Ca at 3.80 Å", "Al": "3 Si at 2.48 Å and 6 Ca at 3.08 to 3.34 Å", "Si1": "2 Al at 2.48 Å (105° apart) and 7 Ca (1 at 3.14, 4 at 3.18 and 2 at 3.31 Å)", "Si2": "1 Si at 2.33 Å, 2 Al at 2.48 Å and 6 Ca at 3.06 to 3.54 Å"}, "shortest_distances_of_other_pairs_Å": {"Al–Al": 3.93}, "lowest_mixture_of_other_formulas": [{"formula": "CaAlSi", "space_group": "P-6m2", "share_of_atoms": 0.75, "formation_energy_eV_per_atom": -0.445, "structure_is_from": "the Materials Project"}, {"formula": "CaSi", "space_group": "Cmcm", "share_of_atoms": 0.25, "formation_energy_eV_per_atom": -0.609, "structure_is_from": "the Materials Project"}], "energy_above_that_mixture_meV_per_atom": 88}, "structure": {"cell": {"a": 4.309, "b": 11.316, "c": 14.916}, "sites": [["Ca", "4c", 0, 0.0466, 0.25], ["Ca", "8f", 0, 0.3466, 0.105], ["Al", "8f", 0, 0.3655, 0.6184], ["Si", "4c", 0, 0.7688, 0.25], ["Si", "8f", 0, 0.0828, 0.0466]], "relaxed_in": "r²SCAN", "before_relaxation": {"source": "a calculated one from the Alexandria database", "space_group": "Cmcm", "cell": {"a": 4.328, "b": 11.295, "c": 14.893}, "sites": [["Ca", "4c", 0, 0.05, 0.25], ["Ca", "8f", 0, 0.3494, 0.1057], ["Al", "8f", 0, 0.3626, 0.617], ["Si", "4c", 0, 0.7719, 0.25], ["Si", "8f", 0, 0.0853, 0.045]]}}, "notes_on_the_results": {"notes": ["No moments survive from a start with parallel spins."]}, "run_times": {"relaxation_and_ground_state": ["The learned potential PET-MAD, first guess at the structure, which DFT may not use (16 atoms): 19 s on 4 vCPUs (AMD EPYC).", "r²SCAN single point, 2 runs (16 atoms): 16 s (24 k-points, spin-polarised) and 19 s (96 k-points, light settings) on 4 vCPUs.", "r²SCAN single point, 2 runs (16 atoms): 6 s (288 k-points) and 18 s (96 k-points, spin-polarised, light settings) on 16 vCPUs.", "r²SCAN relaxation (16 atoms, 120 k-points, 7 steps): 19 s on 16 vCPUs (Intel Xeon).", "r²SCAN single point with band energies (16 atoms, 180 k-points, bands at 150 k-points): 17 s on 16 vCPUs (Intel Xeon).", "Together these used 20 vCPU-minutes."]}}